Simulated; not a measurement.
{"material": "amorphous SiO₂/largely crystalline HfO₂ with an oxide layer of Sn, at 3.6×10¹⁴ cations/cm²", "family": "thinner and thicker dipole layers between amorphous silica and largely crystalline hafnia", "design": {"dopant": "Sn", "codopant": null, "share": 50, "cations": 4}, "added_cations_1e14_per_cm2": {"Sn": 3.63}, "method": "Learned potentials made this structure. NEP89 quenched the two films, and PET-MAD relaxed them, and then, with every mass set to 25 u, melted the middle of the stack at 5000 K, held it at 3200 K for 4.5 ps, cooled it to 1400 K in 9 ps and then to 100 K, and relaxed it. r²SCAN at 500 eV (PAW, Γ point, dipole correction) then relaxed it for up to 12 steps, towards 0.12 eV/Å. Atoms tagged 0 stayed where the potentials put them, and those tagged 2 moved as one body. The undoped stacks' and crystalline oxides' values were calculated beforehand in the DFT code, with the same PAW files. A threshold shift is the vacuum step of a blank, which is the same stack with a layer of HfO₂, less this stack's. The blank's layer has as many cations as this one. What HSE06 adds to the blank is taken from a blank with eight. No cell was tested for whether bonds still join the silica to the hafnia.", "check_against_measurements": "At this dose the method failed its check. With La, Al and Y, mean shifts from the blank were 0.165 V off, where predicting no shift gives 0.166, though the three came out in the measured order. From the stack with no layer, which wasn't the check's zero, they were 0.05 V off. The measured values were interpolated or scaled from other doses, and the other elements and quantities are unchecked at this one. No measured shift was compared for Sn.", "limits": "There is no silicon channel, gate metal or fixed charge, and the layer was put at the interface by hand. The potentials have no explicit long-range electrostatics. PET-MAD's energies favour large dipoles more than r²SCAN's do, so it probably exaggerates differences between layers. The slab's free faces can set its gap. The melt's height is fixed by an assumed volume for each oxide, which the added thickness mostly repeats.", "note": "This is one small glass. Its step scatters from glass to glass by 0.6 to 1.2 V, depending on the layer, so only the mean of many is a prediction. A state's shares are as the DFT code divides it among the atoms, and another division would give other shares.", "zero_of_the_shifts": "The blank only adds HfO₂ to HfO₂, which should shift nothing, yet its vacuum step lies 0.21 ± 0.05 V from that of the stack with no layer, for an unknown cause. So the zero of these shifts is unsure by about that much, and those from the blank were mostly more negative than the measured ones. This layer's mean shift is negative from the blank and positive from the stack with no layer, so the calculation doesn't show which way it moves a threshold.", "threshold_shift_of_all_cells_V": {"mean": -0.082, "standard_error": 0.066, "cells": 118, "mean_from_the_stack_with_no_layer": 0.111}, "r2SCAN": {"vacuum_step_hafnia_less_silica_eV": -1.28, "slab_gap_eV": 2.497, "highest_filled_state_shares": {"O": 0.94, "Si": 0.06, "Hf": 0.0, "Sn": 0.0}, "lowest_empty_state_shares": {"O": 0.59, "Si": 0.03, "Hf": 0.05, "Sn": 0.33}, "threshold_shift_V": -0.358, "largest_force_left_eV_per_angstrom": 0.087, "dopants": {"Sn": {"effective_coordination_number": 4.49, "oxygen_bond_angstrom": 1.985, "share_of_its_oxygens_on_Si": 0.53, "share_of_its_oxygens_on_Hf": 0.53}}, "Si_O_Si_bridges": 40, "oxygens_on_one_Si": 15, "O_O_bonds": 0}, "HSE06_on_that_structure": {"vacuum_step_hafnia_less_silica_eV": -1.373, "slab_gap_eV": 3.651}, "structure_from_the_learned_potentials": {"cell_angstrom": [10.5, 10.5, 28.0], "elements": "O O Si O Si O Si O O O O Si O Si O O Si O O O O O O Si O O O O Si O O O Si Si Si O O Si O O Si O Si O O Si Si O O Si O Si Si O Si Si O O O O O O O O O O O Si O O Si Si O O Hf Hf O O O Hf Hf O O O O Hf Hf O Hf O Hf Hf O O O O O O O Hf Hf O O O O O O O O O Hf Hf O O O Hf Hf O O Hf O Hf O O O O Hf O Hf Hf O Hf Hf O O O O O Hf O Hf O O O Sn O O O Sn Sn O Sn O O O O", "tags": "000011001110110101010000001100001000010110110011101011110100011001001010111221221112122122212111212211112111122112121222212221112221122212121221111111111111", "positions_angstrom": [[2.664, 7.051, 7.48], [5.564, 3.476, 7.951], [6.219, 0.589, 6.981], [2.446, 10.055, 8.891], [5.454, 3.868, 11.736], [8.153, 10.43, 10.395], [6.163, 3.412, 6.45], [1.375, 8.033, 5.447], [9.542, 8.296, 11.415], [6.948, 6.846, 10.096], [9.378, 10.397, 12.789], [8.824, 4.387, 7.268], [5.491, 5.506, 11.707], [8.479, 3.353, 12.721], [7.292, 1.156, 8.093], [0.617, 6.118, 11.669], [5.41, 6.345, 5.957], [4.219, 6.984, 9.85], [6.736, 7.254, 5.648], [0.121, 10.281, 10.146], [0.376, 8.959, 7.698], [8.032, 5.595, 7.948], [9.531, 3.603, 8.509], [0.558, 3.048, 8.531], [3.46, 4.846, 8.529], [6.916, 9.828, 6.246], [4.484, 3.551, 12.986], [5.361, 8.097, 11.848], [0.179, 8.973, 6.1], [4.008, 6.889, 5.263], [3.392, 2.081, 8.551], [5.607, 4.732, 5.633], [0.755, 2.594, 11.593], [7.649, 8.38, 6.438], [3.836, 6.4, 8.406], [9.908, 4.815, 6.128], [5.872, 1.86, 5.984], [2.196, 5.546, 15.768], [5.21, 6.528, 7.555], [1.253, 7.978, 9.958], [9.453, 9.908, 11.247], [7.77, 8.082, 8.049], [5.524, 6.856, 10.827], [9.561, 6.595, 9.566], [9.162, 8.438, 5.801], [3.307, 0.58, 7.929], [8.081, 6.805, 8.972], [9.728, 4.289, 16.284], [9.641, 2.721, 11.745], [0.934, 4.253, 6.022], [1.689, 3.567, 12.498], [4.21, 3.451, 8.815], [7.015, 0.766, 9.672], [8.394, 2.461, 14.087], [1.027, 9.361, 9.137], [4.59, 7.77, 13.245], [0.987, 2.714, 5.401], [4.682, 3.51, 10.368], [1.383, 4.032, 7.552], [1.86, 5.415, 5.389], [4.829, 0.07, 7.677], [1.097, 2.888, 10.036], [5.699, 1.069, 10.361], [2.594, 0.757, 6.474], [7.766, 3.491, 6.469], [1.276, 1.146, 12.169], [0.278, 0.039, 5.593], [2.464, 6.873, 5.86], [5.696, 7.006, 14.153], [0.528, 1.597, 7.782], [0.023, 7.222, 10.694], [1.073, 1.298, 6.252], [10.177, 7.261, 19.062], [7.835, 5.881, 18.187], [8.021, 3.214, 15.904], [2.488, 8.809, 22.317], [1.017, 8.812, 20.923], [0.903, 9.804, 14.88], [8.988, 8.82, 20.716], [2.49, 1.807, 22.316], [9.07, 9.115, 18.609], [7.402, 3.005, 17.824], [7.644, 5.256, 15.453], [1.342, 0.06, 22.737], [1.072, 5.506, 14.515], [2.489, 5.305, 22.314], [10.405, 3.558, 21.201], [10.185, 0.124, 19.086], [7.742, 5.31, 22.301], [3.787, 7.058, 22.686], [5.152, 7.059, 21.211], [1.058, 8.39, 16.46], [3.785, 0.058, 22.691], [3.854, 0.974, 14.049], [7.645, 10.47, 18.497], [9.619, 9.221, 16.667], [8.988, 1.809, 20.719], [3.248, 6.912, 12.913], [1.02, 5.308, 20.918], [5.149, 0.059, 21.213], [9.726, 5.519, 18.173], [10.382, 6.702, 16.551], [2.525, 7.092, 15.981], [2.199, 1.995, 18.116], [3.734, 8.813, 20.73], [7.018, 3.382, 11.951], [5.917, 3.415, 15.243], [5.05, 3.538, 19.076], [5.052, 5.579, 16.969], [6.264, 8.81, 20.917], [5.153, 3.558, 21.21], [9.448, 5.917, 14.759], [5.128, 7.085, 19.117], [6.266, 1.807, 20.924], [10.219, 3.54, 18.849], [10.407, 7.06, 21.199], [4.04, 8.736, 18.515], [9.039, 7.062, 22.669], [6.596, 0.057, 22.735], [7.741, 8.811, 22.302], [8.992, 5.311, 20.716], [5.187, 10.235, 15.342], [1.342, 3.559, 22.737], [9.037, 0.062, 22.679], [3.738, 1.806, 20.73], [9.088, 7.803, 14.307], [9.004, 9.691, 14.644], [7.127, 10.193, 14.992], [7.743, 1.808, 22.306], [10.404, 0.062, 21.203], [3.786, 3.555, 22.686], [4.082, 1.861, 18.478], [0.799, 2.864, 17.057], [6.266, 5.31, 20.916], [6.597, 3.563, 22.732], [1.344, 7.057, 22.732], [2.158, 8.947, 17.953], [9.036, 3.561, 22.672], [8.645, 1.672, 18.629], [3.738, 5.305, 20.73], [5.994, 5.315, 18.588], [1.02, 1.81, 20.921], [6.598, 7.061, 22.73], [4.565, 1.49, 16.495], [1.866, 0.762, 13.98], [1.884, 2.349, 15.251], [4.195, 9.086, 14.047], [3.476, 4.804, 14.972], [2.065, 5.426, 12.754], [5.658, 5.399, 15.154], [4.709, 0.055, 19.076], [4.027, 2.795, 14.846], [9.009, 4.828, 13.15], [9.528, 1.78, 16.768], [4.919, 9.028, 16.806], [1.762, 4.656, 17.028]]}, "structure_after_r2SCAN": {"cell_angstrom": [10.5, 10.5, 28.0], "elements": "O O Si O Si O Si O O O O Si O Si O O Si O O O O O O Si O O O O Si O O O Si Si Si O O Si O O Si O Si O O Si Si O O Si O Si Si O Si Si O O O O O O O O O O O Si O O Si Si O O Hf Hf O O O Hf Hf O O O O Hf Hf O Hf O Hf Hf O O O O O O O Hf Hf O O O O O O O O O Hf Hf O O O Hf Hf O O Hf O Hf O O O O Hf O Hf Hf O Hf Hf O O O O O Hf O Hf O O O Sn O O O Sn Sn O Sn O O O O", "tags": "000011001110110101010000001100001000010110110011101011110100011001001010111221221112122122212111212211112111122112121222212221112221122212121221111111111111", "positions_angstrom": [[2.664, 7.051, 7.48], [5.564, 3.476, 7.951], [6.219, 0.589, 6.981], [2.446, 10.055, 8.891], [5.373, 4.012, 11.75], [8.133, 10.514, 10.382], [6.163, 3.412, 6.45], [1.375, 8.033, 5.447], [9.512, 8.429, 11.45], [6.86, 6.833, 10.075], [9.304, 10.612, 12.747], [8.824, 4.387, 7.268], [5.346, 5.658, 11.771], [8.386, 3.626, 12.749], [7.292, 1.156, 8.093], [0.512, 6.22, 11.71], [5.41, 6.345, 5.957], [4.154, 7.037, 9.834], [6.736, 7.254, 5.648], [0.116, 10.354, 10.132], [0.376, 8.959, 7.698], [8.032, 5.595, 7.948], [9.531, 3.603, 8.509], [0.558, 3.048, 8.531], [3.46, 4.846, 8.529], [6.916, 9.828, 6.246], [4.387, 3.666, 12.969], [5.306, 8.275, 11.742], [0.179, 8.973, 6.1], [4.008, 6.889, 5.263], [3.392, 2.081, 8.551], [5.607, 4.732, 5.633], [0.689, 2.871, 11.609], [7.649, 8.38, 6.438], [3.836, 6.4, 8.406], [9.908, 4.815, 6.128], [5.872, 1.86, 5.984], [2.033, 5.966, 15.717], [5.21, 6.528, 7.555], [1.191, 8.025, 9.973], [9.436, 10.035, 11.241], [7.77, 8.082, 8.049], [5.448, 6.96, 10.82], [9.474, 6.646, 9.636], [9.162, 8.438, 5.801], [3.307, 0.58, 7.929], [8.023, 6.803, 8.978], [9.522, 4.739, 16.309], [9.589, 3.069, 11.782], [0.934, 4.253, 6.022], [1.665, 3.819, 12.502], [4.21, 3.451, 8.815], [6.977, 0.814, 9.668], [8.286, 2.736, 14.12], [1.007, 9.4, 9.137], [4.469, 8.11, 13.13], [0.987, 2.714, 5.401], [4.684, 3.583, 10.365], [1.383, 4.032, 7.552], [1.86, 5.415, 5.389], [4.829, 0.07, 7.677], [1.074, 2.996, 10.045], [5.651, 1.11, 10.334], [2.594, 0.757, 6.474], [7.766, 3.491, 6.469], [1.125, 1.404, 12.188], [0.278, 0.039, 5.593], [2.464, 6.873, 5.86], [5.53, 7.376, 14.114], [0.528, 1.597, 7.782], [-0.057, 7.319, 10.721], [1.073, 1.298, 6.252], [9.906, 7.784, 19.034], [7.526, 6.362, 18.172], [7.843, 3.62, 15.887], [2.253, 9.387, 22.298], [0.783, 9.39, 20.905], [0.7, 10.166, 14.897], [8.754, 9.398, 20.698], [2.255, 2.385, 22.298], [8.859, 9.643, 18.593], [7.152, 3.432, 17.763], [7.457, 5.673, 15.464], [1.107, 0.639, 22.719], [0.894, 5.9, 14.487], [2.254, 5.883, 22.296], [10.171, 4.137, 21.183], [9.961, 0.666, 19.066], [7.508, 5.889, 22.282], [3.552, 7.636, 22.668], [4.917, 7.638, 21.192], [0.83, 8.784, 16.466], [3.551, 0.636, 22.673], [3.59, 1.304, 14.103], [7.424, 10.98, 18.492], [9.395, 9.664, 16.647], [8.754, 2.388, 20.7], [3.105, 7.268, 12.825], [0.786, 5.886, 20.9], [4.915, 0.638, 21.195], [9.419, 6.014, 18.194], [10.157, 7.111, 16.561], [2.311, 7.521, 15.928], [1.994, 2.474, 18.134], [3.5, 9.392, 20.712], [6.95, 3.588, 11.949], [5.737, 3.823, 15.23], [4.815, 4.104, 19.054], [4.769, 6.05, 16.881], [6.029, 9.389, 20.899], [4.918, 4.137, 21.192], [9.27, 6.295, 14.754], [4.855, 7.662, 19.083], [6.032, 2.386, 20.906], [9.999, 4.074, 18.855], [10.173, 7.638, 21.181], [3.773, 9.301, 18.513], [8.804, 7.641, 22.65], [6.361, 0.636, 22.717], [7.506, 9.389, 22.284], [8.757, 5.89, 20.697], [4.983, 10.61, 15.266], [1.107, 4.138, 22.719], [8.803, 0.64, 22.661], [3.503, 2.384, 20.712], [8.86, 8.171, 14.325], [8.803, 10.056, 14.626], [6.919, 10.558, 14.962], [7.509, 2.387, 22.288], [10.169, 0.64, 21.185], [3.552, 4.133, 22.668], [3.879, 2.405, 18.456], [0.594, 3.338, 17.076], [6.032, 5.889, 20.898], [6.362, 4.141, 22.713], [1.11, 7.635, 22.714], [1.89, 9.386, 17.964], [8.802, 4.139, 22.654], [8.412, 2.177, 18.633], [3.503, 5.884, 20.712], [5.661, 5.897, 18.549], [0.785, 2.389, 20.903], [6.363, 7.64, 22.712], [4.36, 1.944, 16.485], [1.627, 1.141, 14.026], [1.647, 2.741, 15.266], [4.135, 9.471, 13.876], [3.271, 5.194, 14.824], [2.012, 5.689, 12.802], [5.5, 5.788, 15.119], [4.484, 0.61, 19.053], [3.84, 3.15, 14.837], [8.818, 5.121, 13.21], [9.33, 2.251, 16.795], [4.613, 9.494, 16.768], [1.659, 5.06, 16.972]]}, "run_times": ["melt and quench of 2 cells with the learned potential PET-MAD, 64 runs (156 atoms): 2,024 to 5,084 s each on 4 vCPUs (AMD EPYC, Intel Xeon).", "r²SCAN relaxation, 128 runs (156 atoms): 91 to 918 s each on 16 vCPUs (AMD EPYC, Intel Xeon).", "HSE06 single point, 4 runs (156 atoms): 401 to 711 s each on 16 vCPUs (AMD EPYC, Intel Xeon)."]}